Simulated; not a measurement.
{"formula": "Ca2MnCrN4", "space_group": "Pmmn", "property": "Bader charges", "method": {"name": "r²SCAN, with Bader's analysis of the density", "program": "our DFT code", "known_error": "In our tests on over 100 crystals, our DFT code's and VASP's mean charges of an element differed by 0.01 e in the median, and by about 0.3 e at most, in perchlorates, where our DFT code's match a calculation with all the electrons."}, "notes": ["Sites are numbered by element in the order of the structure's list, and are given only where an element's atoms differ by 0.05 e or more.", "A Bader charge is not an oxidation state: in a salt it's usually smaller, and in an alloy it also counts how the atoms share the space.", "Our own script averages the atoms' charges, and gives any maximum of the density on a bond between two like atoms of a non-metal or metalloid to those atoms.", "Electrons between the atoms, as in an electride, count as an atom's unless the density has a maximum there.", "The remaining notes are on the crystal's structure and ground state.", "r²SCAN can give a metal moments that are too large, or that the real one lacks, and can choose the wrong order."], "caution": "The crystal's structure or ground state is in some doubt; see the notes after the results.", "structure": {"origin_choice": 2, "cell": {"a": 5.526, "b": 6.746, "c": 5.696}, "sites": [["Ca", "4e", 0.25, 0.497, 0.2302], ["Mn", "2a", 0.25, 0.25, 0.7675], ["Cr", "2b", 0.25, 0.75, 0.7974], ["N", "4e", 0.25, 0.5273, 0.6423], ["N", "4f", -0.0051, 0.25, 1.0107]], "relaxed_in": "r²SCAN", "starting_structure": "a calculated one from the Alexandria database"}, "values": {"mean_charges_e": {"Ca": 1.5, "Mn": 1.28, "Cr": 1.74, "N": -1.5}, "charges_of_unlike_sites_e": {"N1": -1.48, "N2": -1.53}, "mean_basin_volumes_Å3": {"Ca": 12.5, "Mn": 12.3, "Cr": 8.0, "N": 15.2}}, "ground_state": {"method": "r²SCAN", "program": "our DFT code", "energy_above_hull_meV_per_atom": 81, "magnetic_order": "antiferromagnetic"}, "notes_on_the_results": {"notes": ["The remaining notes are on the crystal's structure and ground state.", "The ground state's bands, in r²SCAN, touch or overlap only slightly, and that functional can close a real gap."]}, "run_times": {"this_property": ["Our DFT code, r²SCAN single point with Bader charges (16 atoms, 420 k-points, spin-polarised): 67 s on 16 vCPUs (AMD EPYC)."]}}